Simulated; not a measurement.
{"formula": "LiGd4CuO8", "space_group": "Cmmm", "property": "Bader charges", "method": {"name": "r²SCAN, with Bader's analysis of the density", "program": "our DFT code", "known_error": "In our tests on over 100 crystals, our DFT code's and VASP's mean charges of an element differed by 0.01 e in the median, and by about 0.3 e at most, in perchlorates, where our DFT code's match a calculation with all the electrons."}, "notes": ["Sites are numbered by element in the order of the structure's list, and are given only where an element's atoms differ by 0.05 e or more.", "A Bader charge is not an oxidation state: in a salt it's usually smaller, and in an alloy it also counts how the atoms share the space.", "Our own script averages the atoms' charges, and gives any maximum of the density on a bond between two like atoms of a non-metal or metalloid to those atoms.", "The remaining notes are on the crystal's structure and ground state.", "r²SCAN can choose the wrong magnetic order, or give one to a crystal that really has none."], "structure": {"cell": {"a": 5.479, "b": 11.816, "c": 5.479}, "sites": [["Li", "2a", 0, 0, 0], ["Gd", "4i", 0, 0.3511, 0], ["Gd", "4j", 0, 0.1494, 0.5], ["Cu", "2c", 0.5, 0, 0.5], ["O", "8m", 0.25, 0.25, 0.2491], ["O", "8o", 0.2617, 0, 0.262]], "relaxed_in": "r²SCAN", "starting_structure": "a calculated one, made by putting other elements into a structure from the Materials Project or the Crystallography Open Database and relaxing it with the learned potential PET-OMat"}, "values": {"mean_charges_e": {"Li": 0.9, "Gd": 2.13, "Cu": 1.17, "O": -1.33}, "charges_of_unlike_sites_e": {"O1": -1.37, "O2": -1.28}, "mean_basin_volumes_Å3": {"Li": 3.4, "Gd": 14.2, "Cu": 10.6, "O": 13.3}}, "ground_state": {"method": "r²SCAN", "program": "our DFT code", "energy_above_hull_meV_per_atom": 11, "magnetic_order": "antiferromagnetic"}, "notes_on_the_results": {"notes": ["The remaining notes are on the crystal's structure and ground state.", "At its size, the gap in r²SCAN is typically 20 to 40% too narrow, by our tests, and can be under half the real one."]}, "run_times": {"this_property": ["Our DFT code, r²SCAN single point with Bader charges (14 atoms, 200 k-points, spin-polarised): 2.9 min on 4 vCPUs (Intel Xeon)."]}}